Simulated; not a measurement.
{"formula": "CoRh6Pt5", "space_group": "Immm", "property": "electric field gradients and quadrupole couplings", "method": {"name": "r²SCAN", "program": "dft", "known_error": "These runs use the DFT code's usual PAW data, as the ground state did."}, "notes": ["The gradients are for atoms at rest. Vzz is the tensor's principal value of largest size. A coupling is the size of eQVzz/h, for the isotope's tabulated quadrupole moment Q (Stone, IAEA, INDC(NDS)-0833, 2021). A site's number counts its element's sites in the structure's order.", "Spin–orbit coupling is left out, which can move the gradients at and beside Pt. In our tests it moved some heavy elements' by next to nothing, and Bi's in Bi₂Se₃ by over half.", "The gradients are those of the magnetic state, whose order, uneven filling of the orbitals or slight distortion can give a site a gradient or an asymmetry that the structure's symmetry forbids. Where it makes a site's atoms differ, the largest is given. An NQR line leaves out the hyperfine field of that order, which would split it.", "The remaining notes are on the crystal's structure and ground state.", "r²SCAN puts the magnetic metals Cr, Fe and Co too low in energy beside many of their compounds, so one that has been made can seem unstable, most of all where that element is among its competing phases.", "r²SCAN can give a metal moments that are too large, or that the real one lacks, and can choose the wrong order."], "caution": "Some of these results are doubtful; see the notes after them.", "values": {"sites": {"Co": {"Vzz_1e21_V_per_m2": 4.58, "asymmetry": 0.14, "isotope": "59Co", "quadrupole_coupling_size_MHz": 46.5, "highest_NQR_line_MHz": 9.95}, "Rh1": {"Vzz_1e21_V_per_m2": 0.96, "asymmetry": 0.23}, "Rh2": {"Vzz_1e21_V_per_m2": -0.59, "asymmetry": 0.26}, "Pt1": {"Vzz_1e21_V_per_m2": -2.42, "asymmetry": 0.03, "Vzz_axis": "along b"}, "Pt2": {"Vzz_1e21_V_per_m2": 0.6, "asymmetry": 0.91, "Vzz_axis": "along a"}, "Pt3": {"Vzz_1e21_V_per_m2": -2.35, "asymmetry": 0.18, "Vzz_axis": "along a"}}}, "structure": {"cell": {"a": 3.851, "b": 7.692, "c": 11.542}, "sites": [["Co", "2a", 0, 0, 0], ["Rh", "4h", 0, 0.2603, 0.5], ["Rh", "8l", 0, 0.2449, 0.1651], ["Pt", "2d", 0.5, 0, 0.5], ["Pt", "4i", 0, 0, 0.3373], ["Pt", "4j", 0.5, 0, 0.1642]], "relaxed_in": "r²SCAN", "starting_structure": "a calculated one from the Alexandria database"}, "ground_state": {"method": "r²SCAN", "program": "dft", "energy_above_hull_meV_per_atom": 21, "magnetic_order": "ferromagnetic"}, "notes_on_the_results": {"notes": ["At Pt1, a coarser mesh of k-points changes the gradient by 6%.", "At Pt2, a coarser mesh of k-points changes the gradient by 22%.", "By Löwdin's projections in the DFT code, Pt1's d orbitals hold 8.87 electrons, and dxy + dx²−y² − (dxz + dyz)/2 − dz² is −0.07, with z along the axis of Vzz; Pt2's d orbitals hold 8.88 electrons, and dxy + dx²−y² − (dxz + dyz)/2 − dz² is +0.01, with z along the axis of Vzz; Pt3's d orbitals hold 8.87 electrons, and dxy + dx²−y² − (dxz + dyz)/2 − dz² is −0.03, with z along the axis of Vzz. These counts move charge from anions to cations, so they compare only between sites with like neighbours, and to about 0.03 electron. A positive imbalance makes Vzz more positive, but uneven p orbitals, which aren't counted, often outweigh it.", "The gradient at Pt1, Pt2 and Pt3 is what is left of large parts that cancel.", "At Co, Rh1 and Rh2, a coarser mesh of k-points may change the gradient by up to a quarter, or by 0.04 × 10²¹ V/m² where it is small.", "We haven't compared a gradient at Pt1, Pt2 and Pt3 with measurement, so the known error doesn't cover it.", "Where the asymmetry is near 1, Vzz's sign and axis say little."]}, "run_times": {"this_property": ["r²SCAN single point with electric field gradients (12 atoms, 1,080 k-points, spin-polarised): 3.1 min on 16 vCPUs (Intel Xeon).", "r²SCAN single point with electric field gradients on a coarser k-mesh as a check (12 atoms, 540 k-points, spin-polarised): 1.8 min on 16 vCPUs (Intel Xeon).", "r²SCAN single point (12 atoms, 640 k-points, spin-polarised): 1.7 min on 16 vCPUs (Intel Xeon).", "Together these used 1.8 vCPU-hours."]}}